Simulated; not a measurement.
{"material": "R-3c Ni₃C(01-12) on P6₃/mmc V₂AlC(0001)", "family": "joints between two conductors", "design": {"substrate": "V2AlC", "film": "Ni3C", "fit": 1}, "method": "One abrupt interface between two stoichiometric slabs in vacuum, at 0 K, with the film strained to the substrate. Indices are on the axes of each space group's standard setting. Each crystal was relaxed beforehand in r²SCAN+rVV10 in VASP. The learned potential PET-MAD ranked its faces and endings, and with D3 chose the arrangement, and but for magnetic metals and some other magnets set the film's thinning and inner displacements and each slab's far face, which DFT holds as they are. r²SCAN+rVV10 in our DFT code (PAW, 480 eV, dipole correction) relaxed up to 6 Å on each side of the interface, and the same atoms of each slab alone, for up to three pairs of endings. The values are those of the pair with the highest work of separation less the cost of its two cuts, which is the potential's less what the bare slabs gain in DFT.", "check_against_measurements": {"summary": "The works were compared with published values for 30 pairs. The 6 pairs of solid elements, whose values rest on estimated surface energies, were 0.27 J/m² off (root mean square), but the 24 of a metal on a carbide, nitride or boride, mostly measured as liquid drops and then raised by 28% (the median by which the solid metals' calculated surface energies exceed their liquids' measured surface tensions), were 1.3 J/m² too high on average, and their differences hardly beat predicting none (1.15 against 1.26 J/m²). The work functions of 41 faces, nearly all of elements, were 0.31 eV off, and 0.11 eV too low on average. Works between other compounds, and the distance, are unchecked. About a fifth of the library was added after this comparison: most of its magnets, ordered alloys and semimetals, every crystal of over 24 atoms, and those with Pr, Nd or a noble gas.", "properties": {"work of separation": {"bar": "missed, with an error in a change of 1.18 J/m², against a bar of 0.45 and 1.44 for predicting no change", "least_change_taken_as_resolved": "1.45 J/m²"}, "contact potential": {"bar": "missed, with an error in a change of 0.41 eV, against a bar of 0.30 and 0.82 for predicting no change", "least_change_taken_as_resolved": "0.45 eV"}}}, "warnings": ["Nothing tests how far the two crystals would react in time, or whether this interface could be grown. Other faces, endings or oxygen contents can give very different values."], "substrate": {"formula": "V2AlC", "space_group": "P6_3/mmc", "lattice_lengths_A": [2.88, 2.88, 13.097], "face": "(0001)", "cells_in_the_ending": 1, "outer_planes_before_relaxing": "V, C at 1.1 Å, V at 2.3 Å", "on_the_relaxed_bare_face": "each element's outermost atom lies at a depth of 0.0 Å for V, 1.0 Å for C and 4.4 Å for Al", "bare_work_function_eV": 4.9}, "film": {"formula": "Ni3C", "space_group": "R-3c", "lattice_lengths_A": [4.548, 4.548, 12.779], "face": "(01-12)", "cells_in_the_ending": 1, "outer_planes_before_relaxing": "Ni₂, Ni₂ at 1.1 Å, C₂ at 1.7 Å, Ni₂ at 2.3 Å", "on_the_relaxed_bare_face": "each element's outermost atom lies at a depth of 0.0 Å for Ni and 1.4 Å for C", "note": "The lattice lengths are the unstrained crystal's, and the bare levels the strained film's.", "bare_work_function_eV": 4.9}, "fit": "4 cells of Ni₃C(01-12) on 13 of V₂AlC(0001), with [4-1-3-1] along [7-5-20], in 93.4 Å² and 232 atoms; the film is strained by +3.8% and −1.1% in the plane and −0.7% along its normal", "values": {"work_of_separation_J_per_m2": 4.9, "shortest_distance_across_A": 2.24, "contact_potential_eV": -0.0}, "standard_errors": {}, "definitions": {"work_of_separation_J_per_m2": "The energy to part the interface into two relaxed slabs, with the film still strained.", "shortest_distance_across_A": "The shortest distance between an atom of the substrate and one of the film.", "contact_potential_eV": "The film's work function less the substrate's, on the bare faces that join."}, "search": ["the learned potential PET-MAD, with D3's dispersion, relaxed 64 placings of 4 pairs of endings, and has a work of separation of 5.41 J/m² for this one", "V₂AlC ends, before relaxing and in one cell of its face, in V, C at 1.1 Å, V at 2.3 Å", "Ni₃C ends, before relaxing and in one cell of its face, in Ni₂, Ni₂ at 1.1 Å, C₂ at 1.7 Å, Ni₂ at 2.3 Å"], "other_endings": ["in the same DFT with Ni₃C ending in Ni₂, C₂ at 0.6 Å, Ni₂ at 1.2 Å, Ni₂ at 2.3 Å, which ranks 0.17 J/m² behind: contact potential +0.03 eV and work of separation 4.73 J/m², with a bare work function of 4.93 eV for Ni₃C and C–V nearest across (its joined cell's furthest atom, of C, moved 1.26 Å; less sure, for a rearranged joined cell and the start of a reaction or of mixing)", "in the same DFT with V₂AlC ending in Al, V at 2.1 Å, which ranks 0.64 J/m² behind: contact potential +0.65 eV and work of separation 4.30 J/m², with a bare work function of 4.25 eV for V₂AlC and Ni–Al nearest across (its joined cell's furthest atom, of Ni, moved 0.66 Å)"], "bonding": "shortest distance across 2.24 Å (Ni–V, the film's atom first); contacts within 1.17 times their covalent radii and 0.7 Å of both atoms' shortest: Ni–V 35.3 per nm² at 2.24–3.02 Å", "structure": {"cell_A": [[-2.88, 9.976, 0.0], [-7.199, -7.482, 0.0], [0.0, 0.0, 38.4]], "symbols": "Al V C V Al V C V Al V C V Al V C V Al V C V Al V C V Al V C V Al V C V Al V C V Al V C V Al V C V Al V C V Al V C V Al V C V Al V C V Al V C V Al V C V Al V C V Al V C V Al V C V Al V C V Al V C V Al V C V Al V C V Al V C V Al V C V Ni Ni C C Ni Ni Ni Ni Ni Ni C C Ni Ni Ni Ni Ni Ni C C Ni Ni Ni Ni Ni Ni C C Ni Ni Ni Ni Ni Ni C C Ni Ni Ni Ni Ni Ni C C Ni Ni Ni Ni Ni Ni C C Ni Ni Ni Ni Ni Ni C C Ni Ni Ni Ni Ni Ni C C Ni Ni Ni Ni Ni Ni C C Ni Ni Ni Ni Ni Ni C C Ni Ni Ni Ni Ni Ni C C Ni Ni Ni Ni Ni Ni C C Ni Ni Ni Ni Ni Ni C C Ni Ni Ni Ni Ni Ni C C Ni Ni Ni Ni Ni Ni C C Ni Ni Ni Ni", "substrate_atoms": 104, "positions_from_the_learned_potential_A": [[-5.76, -3.32, 6.92], [-4.32, -4.15, 9.12], [-5.76, -4.98, 10.25], [-5.76, -3.32, 11.38], [-4.32, -4.16, 13.53], [-5.73, -3.32, 15.69], [-5.73, -5.0, 16.77], [-4.28, -4.23, 17.88], [-7.2, -0.83, 6.92], [-5.76, -1.66, 9.12], [-7.2, -2.49, 10.25], [-7.2, -0.83, 11.38], [-5.76, -1.66, 13.53], [-7.21, -0.84, 15.67], [-7.19, -2.52, 16.79], [-5.81, -1.67, 17.95], [-8.64, 1.67, 6.92], [-7.2, 0.83, 9.12], [-8.64, 0.0, 10.25], [-8.64, 1.67, 11.38], [-7.2, 0.83, 13.53], [-8.65, 1.68, 15.67], [-8.66, 0.01, 16.78], [-7.25, 0.83, 17.88], [-4.32, -0.83, 6.92], [-2.88, -1.66, 9.12], [-4.32, -2.49, 10.25], [-4.32, -0.83, 11.38], [-2.88, -1.66, 13.53], [-4.32, -0.86, 15.7], [-4.32, -2.5, 16.87], [-2.91, -1.64, 18.04], [-5.76, 1.67, 6.92], [-4.32, 0.83, 9.12], [-5.76, 0.0, 10.25], [-5.76, 1.67, 11.38], [-4.32, 0.83, 13.53], [-5.77, 1.66, 15.68], [-5.79, -0.03, 16.78], [-4.41, 0.84, 17.87], [-7.2, 4.16, 6.92], [-5.76, 3.33, 9.12], [-7.2, 2.5, 10.25], [-7.2, 4.16, 11.38], [-5.76, 3.33, 13.53], [-7.18, 4.14, 15.66], [-7.2, 2.5, 16.81], [-5.76, 3.34, 17.96], [-2.88, 1.67, 6.92], [-1.44, 0.83, 9.12], [-2.88, 0.0, 10.25], [-2.88, 1.67, 11.38], [-1.44, 0.83, 13.53], [-2.89, 1.66, 15.69], [-2.9, -0.01, 16.83], [-1.48, 0.88, 17.9], [-4.32, 4.16, 6.92], [-2.88, 3.33, 9.12], [-4.32, 2.5, 10.25], [-4.32, 4.16, 11.38], [-2.88, 3.33, 13.53], [-4.3, 4.14, 15.69], [-4.33, 2.5, 16.82], [-2.87, 3.31, 17.96], [-5.76, 6.65, 6.92], [-4.32, 5.82, 9.12], [-5.76, 4.99, 10.25], [-5.76, 6.65, 11.38], [-4.32, 5.82, 13.53], [-5.75, 6.68, 15.71], [-5.71, 4.98, 16.78], [-4.25, 5.81, 17.88], [-7.2, -5.81, 6.92], [-8.64, 3.33, 9.12], [-7.2, -7.48, 10.25], [-7.2, -5.82, 11.38], [-8.64, 3.33, 13.53], [-7.2, -5.82, 15.67], [-0.01, 0.02, 16.81], [-8.64, 3.34, 17.92], [-1.44, 4.16, 6.92], [-7.2, -4.15, 9.12], [-1.44, 2.5, 10.25], [-1.44, 4.16, 11.38], [-7.2, -4.16, 13.53], [-1.43, 4.15, 15.69], [-1.44, 2.51, 16.79], [-7.15, -4.22, 17.91], [-2.88, 6.65, 6.92], [-8.64, -1.66, 9.12], [-2.88, 4.99, 10.25], [-2.88, 6.65, 11.38], [-8.64, -1.66, 13.53], [-2.89, 6.67, 15.69], [-2.85, 4.97, 16.78], [-8.61, -1.65, 17.91], [-1.44, -0.83, 6.92], [-2.88, 8.31, 9.12], [-4.32, 7.49, 10.25], [-1.44, -0.83, 11.38], [-2.88, 8.31, 13.53], [-1.46, -0.84, 15.71], [-4.33, 7.51, 16.88], [-2.86, 8.34, 17.94], [-5.74, 3.12, 31.48], [-3.02, 3.3, 31.48], [-1.21, 3.63, 31.2], [-3.21, 6.36, 31.2], [-1.78, 5.29, 30.65], [-4.49, 5.15, 30.65], [-4.33, 2.83, 29.47], [-1.63, 2.91, 29.47], [-3.11, 4.81, 28.41], [-7.6, -2.53, 28.4], [-3.67, 6.51, 27.82], [-1.69, 3.72, 27.83], [-5.32, 3.85, 27.25], [-2.98, 2.47, 27.26], [-1.75, 4.54, 26.17], [-4.1, 5.8, 26.17], [-1.6, 2.13, 25.08], [-3.93, 3.5, 25.08], [-2.17, 3.8, 24.5], [-4.14, 6.65, 24.5], [-2.72, 5.52, 24.01], [-7.59, -3.36, 24.02], [-5.31, 3.18, 22.84], [-2.61, 3.06, 22.83], [-3.97, 5.15, 21.93], [-8.52, -2.43, 21.91], [-4.73, 6.72, 21.22], [-2.71, 3.92, 21.21], [-1.65, 2.59, 20.35], [-4.27, 3.16, 20.34], [-2.72, 5.06, 19.77], [-5.33, 5.65, 19.84], [-6.82, -1.24, 31.48], [-4.1, -1.06, 31.48], [-2.29, -0.73, 31.2], [-4.29, 1.99, 31.2], [-2.86, 0.93, 30.65], [-5.57, 0.79, 30.65], [-5.41, -1.54, 29.47], [-2.71, -1.45, 29.47], [-4.19, 0.45, 28.41], [-1.48, 0.59, 28.4], [-4.75, 2.14, 27.82], [-2.77, -0.65, 27.83], [-6.4, -0.52, 27.25], [-4.06, -1.89, 27.26], [-2.83, 0.17, 26.17], [-5.18, 1.44, 26.17], [-2.68, -2.24, 25.08], [-5.01, -0.86, 25.08], [-3.24, -0.56, 24.51], [-5.22, 2.28, 24.49], [-3.76, 1.18, 24.04], [-1.43, -0.27, 24.06], [-6.34, -1.2, 22.83], [-3.73, -1.27, 22.86], [-4.94, 0.9, 21.95], [-2.28, 0.62, 22.01], [-5.81, 2.48, 21.2], [-3.73, -0.34, 21.25], [-2.76, -1.77, 20.49], [-5.27, -1.06, 20.36], [-3.34, 0.8, 19.83], [-5.95, 1.32, 19.77], [-4.66, 7.49, 31.48], [-9.14, 0.19, 31.48], [-7.33, 0.51, 31.2], [-9.33, 3.24, 31.2], [-7.9, 2.18, 30.65], [-0.53, -0.46, 30.65], [-3.25, 7.19, 29.47], [-7.75, -0.2, 29.47], [-9.23, 1.7, 28.41], [-6.52, 1.84, 28.4], [-6.91, -6.59, 27.82], [-7.81, 0.6, 27.83], [-4.24, 8.21, 27.25], [-9.1, -0.64, 27.26], [-7.87, 1.42, 26.17], [-0.14, 0.19, 26.17], [-7.72, -0.99, 25.08], [-2.85, 7.86, 25.08], [-8.28, 0.69, 24.5], [-7.37, -6.45, 24.5], [-8.8, 2.42, 24.04], [-6.48, 1.0, 24.03], [-4.22, 7.5, 22.83], [-8.74, -0.1, 22.87], [-2.79, 9.5, 21.98], [-7.4, 1.82, 21.93], [-0.67, 1.11, 21.18], [-8.84, 0.73, 21.24], [-7.77, -0.5, 20.27], [-3.16, 7.4, 20.36], [-8.57, 1.82, 19.77], [-1.01, -0.16, 19.84], [-0.7, 1.88, 31.48], [-8.06, 4.55, 31.48], [-6.25, 4.88, 31.2], [-5.37, -2.37, 31.2], [-3.94, -3.44, 30.65], [-6.65, -3.58, 30.65], [-6.49, -5.9, 29.47], [-6.67, 4.16, 29.47], [-5.27, -3.92, 28.41], [-5.44, 6.2, 28.4], [-5.83, -2.22, 27.82], [-6.73, 4.96, 27.83], [-7.48, -4.88, 27.25], [-8.02, 3.72, 27.26], [-6.79, 5.79, 26.17], [-6.26, -2.92, 26.17], [-6.64, 3.37, 25.08], [-6.09, -5.23, 25.08], [-7.22, 5.04, 24.48], [-6.31, -2.08, 24.5], [-4.88, -3.2, 24.02], [-5.43, 5.38, 24.01], [-7.43, -5.6, 22.82], [-7.68, 4.31, 22.8], [-6.2, -3.57, 21.94], [-3.56, -3.69, 21.95], [-6.78, -1.92, 21.19], [-4.95, -4.76, 21.16], [-6.9, 3.78, 20.27], [-6.45, -5.58, 20.23], [-4.93, -3.42, 19.86], [-7.45, -2.9, 19.77]], "relaxed_positions_A": [[-5.76, -3.32, 6.92], [-4.32, -4.15, 9.12], [-5.76, -4.98, 10.25], [-5.76, -3.32, 11.38], [-4.32, -4.16, 13.53], [-5.74, -3.33, 15.69], [-5.74, -5.0, 16.78], [-4.28, -4.23, 17.89], [-7.2, -0.83, 6.92], [-5.76, -1.66, 9.12], [-7.2, -2.49, 10.25], [-7.2, -0.83, 11.38], [-5.76, -1.66, 13.53], [-7.21, -0.84, 15.66], [-7.19, -2.52, 16.79], [-5.8, -1.66, 17.92], [-8.64, 1.67, 6.92], [-7.2, 0.83, 9.12], [-8.64, 0.0, 10.25], [-8.64, 1.67, 11.38], [-7.2, 0.83, 13.53], [-8.65, 1.68, 15.68], [-8.67, 0.0, 16.79], [-7.24, 0.81, 17.89], [-4.32, -0.83, 6.92], [-2.88, -1.66, 9.12], [-4.32, -2.49, 10.25], [-4.32, -0.83, 11.38], [-2.88, -1.66, 13.53], [-4.31, -0.85, 15.69], [-4.32, -2.5, 16.87], [-2.9, -1.65, 18.02], [-5.76, 1.67, 6.92], [-4.32, 0.83, 9.12], [-5.76, 0.0, 10.25], [-5.76, 1.67, 11.38], [-4.32, 0.83, 13.53], [-5.77, 1.67, 15.68], [-5.79, -0.03, 16.78], [-4.4, 0.82, 17.89], [-7.2, 4.16, 6.92], [-5.76, 3.33, 9.12], [-7.2, 2.5, 10.25], [-7.2, 4.16, 11.38], [-5.76, 3.33, 13.53], [-7.18, 4.14, 15.67], [-7.2, 2.5, 16.82], [-5.76, 3.33, 17.96], [-2.88, 1.67, 6.92], [-1.44, 0.83, 9.12], [-2.88, 0.0, 10.25], [-2.88, 1.67, 11.38], [-1.44, 0.83, 13.53], [-2.89, 1.66, 15.69], [-2.89, -0.01, 16.84], [-1.46, 0.86, 17.91], [-4.32, 4.16, 6.92], [-2.88, 3.33, 9.12], [-4.32, 2.5, 10.25], [-4.32, 4.16, 11.38], [-2.88, 3.33, 13.53], [-4.31, 4.14, 15.68], [-4.32, 2.49, 16.83], [-2.87, 3.31, 17.95], [-5.76, 6.65, 6.92], [-4.32, 5.82, 9.12], [-5.76, 4.99, 10.25], [-5.76, 6.65, 11.38], [-4.32, 5.82, 13.53], [-5.75, 6.67, 15.71], [-5.72, 4.97, 16.78], [-4.26, 5.79, 17.88], [-7.2, -5.81, 6.92], [-8.64, 3.33, 9.12], [-7.2, -7.48, 10.25], [-7.2, -5.82, 11.38], [-8.64, 3.33, 13.53], [-7.2, -5.82, 15.67], [-0.0, 0.01, 16.82], [-8.63, 3.34, 17.92], [-1.44, 4.16, 6.92], [-7.2, -4.15, 9.12], [-1.44, 2.5, 10.25], [-1.44, 4.16, 11.38], [-7.2, -4.16, 13.53], [-1.43, 4.15, 15.68], [-1.44, 2.5, 16.8], [-7.17, -4.21, 17.91], [-2.88, 6.65, 6.92], [-8.64, -1.66, 9.12], [-2.88, 4.99, 10.25], [-2.88, 6.65, 11.38], [-8.64, -1.66, 13.53], [-2.89, 6.66, 15.68], [-2.85, 4.97, 16.78], [-8.61, -1.65, 17.9], [-1.44, -0.83, 6.92], [-2.88, 8.31, 9.12], [-4.32, 7.49, 10.25], [-1.44, -0.83, 11.38], [-2.88, 8.31, 13.53], [-1.45, -0.84, 15.71], [-4.33, 7.49, 16.87], [-2.87, 8.34, 17.94], [-5.76, 3.14, 31.48], [-3.04, 3.32, 31.48], [-1.23, 3.65, 31.2], [-3.23, 6.38, 31.2], [-1.8, 5.31, 30.65], [-4.51, 5.17, 30.65], [-4.35, 2.85, 29.47], [-1.65, 2.93, 29.47], [-3.13, 4.83, 28.41], [-7.62, -2.51, 28.4], [-3.69, 6.53, 27.82], [-1.71, 3.73, 27.83], [-5.34, 3.86, 27.25], [-3.0, 2.49, 27.26], [-1.77, 4.56, 26.17], [-4.12, 5.82, 26.17], [-1.62, 2.15, 25.08], [-3.95, 3.52, 25.08], [-2.19, 3.82, 24.5], [-4.16, 6.66, 24.5], [-2.73, 5.54, 24.01], [-7.6, -3.35, 24.02], [-5.29, 3.2, 22.84], [-2.6, 3.08, 22.82], [-3.97, 5.17, 21.93], [-8.51, -2.39, 21.92], [-4.75, 6.73, 21.22], [-2.7, 3.95, 21.21], [-1.65, 2.63, 20.33], [-4.28, 3.19, 20.32], [-2.73, 5.09, 19.78], [-5.39, 5.67, 19.84], [-6.84, -1.22, 31.48], [-4.12, -1.04, 31.48], [-2.31, -0.72, 31.2], [-4.31, 2.01, 31.2], [-2.88, 0.95, 30.65], [-5.59, 0.81, 30.65], [-5.43, -1.52, 29.47], [-2.73, -1.43, 29.47], [-4.21, 0.47, 28.41], [-1.5, 0.61, 28.4], [-4.77, 2.16, 27.82], [-2.79, -0.63, 27.83], [-6.42, -0.5, 27.25], [-4.08, -1.87, 27.26], [-2.85, 0.19, 26.17], [-5.2, 1.46, 26.17], [-2.7, -2.22, 25.08], [-5.03, -0.85, 25.08], [-3.26, -0.53, 24.51], [-5.24, 2.3, 24.49], [-3.77, 1.2, 24.04], [-1.44, -0.27, 24.07], [-6.31, -1.19, 22.82], [-3.72, -1.24, 22.85], [-4.96, 0.92, 21.94], [-2.29, 0.65, 22.02], [-5.81, 2.51, 21.2], [-3.73, -0.31, 21.23], [-2.79, -1.76, 20.47], [-5.27, -0.99, 20.33], [-3.29, 0.84, 19.84], [-5.94, 1.38, 19.76], [-4.68, 7.51, 31.48], [-9.16, 0.2, 31.48], [-7.35, 0.53, 31.2], [-9.35, 3.26, 31.2], [-7.92, 2.19, 30.65], [-0.55, -0.44, 30.65], [-3.27, 7.21, 29.47], [-7.77, -0.19, 29.47], [-9.25, 1.71, 28.41], [-6.54, 1.85, 28.4], [-6.93, -6.57, 27.82], [-7.83, 0.62, 27.83], [-4.26, 8.23, 27.25], [-9.12, -0.63, 27.26], [-7.89, 1.44, 26.17], [-0.16, 0.21, 26.17], [-7.74, -0.97, 25.08], [-2.87, 7.88, 25.08], [-8.3, 0.72, 24.51], [-7.39, -6.43, 24.49], [-8.8, 2.45, 24.03], [-6.5, 1.01, 24.02], [-4.2, 7.51, 22.82], [-8.72, -0.08, 22.86], [-2.81, 9.51, 21.99], [-7.41, 1.87, 21.92], [-0.7, 1.13, 21.16], [-8.84, 0.77, 21.25], [-7.76, -0.46, 20.27], [-3.15, 7.39, 20.38], [-8.62, 1.79, 19.74], [-1.01, -0.17, 19.86], [-0.72, 1.9, 31.48], [-8.08, 4.57, 31.48], [-6.27, 4.9, 31.2], [-5.39, -2.35, 31.2], [-3.96, -3.42, 30.65], [-6.67, -3.56, 30.65], [-6.51, -5.88, 29.47], [-6.69, 4.18, 29.47], [-5.29, -3.9, 28.41], [-5.46, 6.22, 28.4], [-5.85, -2.2, 27.82], [-6.75, 4.98, 27.83], [-7.5, -4.86, 27.25], [-8.04, 3.74, 27.26], [-6.81, 5.8, 26.17], [-6.28, -2.91, 26.17], [-6.66, 3.39, 25.08], [-6.11, -5.21, 25.08], [-7.23, 5.06, 24.48], [-6.33, -2.06, 24.5], [-4.89, -3.18, 24.02], [-5.44, 5.4, 24.01], [-7.42, -5.59, 22.81], [-7.67, 4.33, 22.78], [-6.21, -3.56, 21.95], [-3.58, -3.65, 21.95], [-6.76, -1.88, 21.18], [-4.94, -4.74, 21.14], [-6.94, 3.78, 20.25], [-6.47, -5.55, 20.22], [-4.99, -3.38, 19.86], [-7.47, -2.84, 19.78]], "largest_force_eV_per_A": 0.016}, "run_times": ["structure search with the learned potential PET-MAD and D3 (232 atoms): 362 s on 16 vCPUs (Intel Xeon).", "r²SCAN+rVV10 relaxation of a slab in our DFT code, 7 runs (104 to 232 atoms): 44 to 858 s each on 16 vCPUs (AMD EPYC).", "r²SCAN+rVV10 single point of a slab in our DFT code, 3 runs (232 atoms): 352 to 422 s each on 60 vCPUs (AMD EPYC, Intel Xeon).", "r²SCAN+rVV10 single point of a slab in our DFT code, 4 runs (104 to 128 atoms): 57 to 304 s each on 16 vCPUs (AMD EPYC)."]}